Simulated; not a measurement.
{"formula": "Y5Cu2Al", "space_group": "I4/mcm", "property": "Bader charges", "method": {"name": "r²SCAN, with Bader's analysis of an all-electron density by linearised augmented plane waves (LAPW), on the structure that was relaxed by PAW", "program": "The DFT code, after a first analysis in the DFT code", "known_error": "LAPW is used since a first analysis by PAW showed a very flat density between the atoms. There a small change of the density can create, remove or multiply the electrons outside the atoms, and the DFT code warns that even a small error or strain can change an atom's charge by over 1 e. We give no figure for LAPW's own error, and these values are for one functional, one volume and one k-mesh, and for its default basis. A larger basis can still change or remove a faint maximum."}, "notes": ["A Bader charge is not an oxidation state: in a salt it's usually smaller, and in an alloy it also counts how the atoms share the space.", "Our own script averages the atoms' charges, and gives any maximum of the density on a bond between two like atoms of a non-metal or metalloid to those atoms.", "Electrons between the atoms, as in an electride, count as an atom's unless the density has a maximum there."], "caution": "The crystal's structure or ground state is in some doubt; see the notes after the results.", "values": {"mean_charges_e": {"Y": 1.29, "Cu": -1.92, "Al": -2.51}, "mean_basin_volumes_Å3": {"Y": 19.9, "Cu": 28.6, "Al": 41.5}, "electrons_outside_the_atoms_per_formula_unit": 0.12}, "structure": {"cell": {"a": 7.796, "c": 13.132}, "sites": [["Y", "4c", 0, 0, 0], ["Y", "16l", 0.1607, 0.6607, 0.1431], ["Cu", "8h", 0.3756, 0.8756, 0], ["Al", "4a", 0, 0, 0.25]], "relaxed_in": "r²SCAN", "starting_structure": "a calculated one from the Alexandria database"}, "ground_state": {"method": "r²SCAN", "program": "dft", "energy_above_hull_meV_per_atom": 25, "magnetic_order": "ferromagnetic", "kind_of_order_is_decided_in_this_method": false}, "notes_on_the_results": {"notes": ["The density has maxima away from the nuclei, whose 0.12 electrons per formula unit belong to no atom.", "Those maxima are faint: on the way to a nearby nucleus the density falls by at most 0.73%. The charges of a formula unit's atoms add up to the electrons outside the atoms, and so depend on them too.", "No other run in this record confirms LAPW's figures.", "The LAPW run was spin-polarised, and its cell of 16 atoms ended with an absolute magnetisation of 2.21 μB, for the first analysis's 2.16. Its warning lost_moment compares with the moments that it began with.", "The remaining notes are on the crystal's structure and ground state.", "The magnetic order is undecided, since a rougher run with opposed spins, which are slight within the atomic spheres, ended near or below parallel spins and wasn't followed up. DFT often gives a metal weak moments that the real one lacks, so this one's may not be real."]}, "run_times": {"this_property": ["r²SCAN single point with Bader charges (16 atoms, 245 k-points, spin-polarised): 54 s on 16 vCPUs (AMD EPYC).", "r²SCAN all-electron LAPW single point with Bader charges (16 atoms, 245 k-points, spin-polarised): 40 min on 4 vCPUs (Intel Xeon).", "Together these used 2.9 vCPU-hours."]}}